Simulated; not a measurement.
{"formula": "Y2AlTe", "space_group": "Cmcm", "property": "electric field gradients and quadrupole couplings", "method": {"name": "r²SCAN+rVV10", "program": "dft", "known_error": "In our tests on 74 crystals, 83 quadrupole couplings of various elements lay typically 10% from the measured ones, and within 25% four times in five, though small ones can be far off."}, "notes": ["The gradients are for atoms at rest. Vzz is the tensor's principal value of largest size. A coupling is the size of eQVzz/h, for the isotope's tabulated quadrupole moment Q (Stone, IAEA, INDC(NDS)-0833, 2021). A site's number counts its element's sites in the structure's order.", "Spin–orbit coupling is left out, which can move the gradients at and beside Te. In our tests it moved some heavy elements' by next to nothing, and Bi's in Bi₂Se₃ by over half."], "caution": "Some of these results are doubtful; see the notes after them.", "structure": {"cell": {"a": 4.405, "b": 23.359, "c": 4.199}, "sites": [["Y", "4c", 0, 0.0629, 0.25], ["Y", "4c", 0, 0.331, 0.25], ["Al", "4c", 0, 0.4633, 0.25], ["Te", "4c", 0, 0.1943, 0.25]], "relaxed_in": "r²SCAN+rVV10", "starting_structure": "a calculated one from the Alexandria database"}, "values": {"sites": {"Y1": {"Vzz_1e21_V_per_m2": 2.06, "asymmetry": 0.53}, "Y2": {"Vzz_1e21_V_per_m2": -2.38, "asymmetry": 0.23}, "Al": {"Vzz_1e21_V_per_m2": 0.82, "asymmetry": 0.9, "Vzz_axis": "along c", "isotope": "27Al", "quadrupole_coupling_size_MHz": 2.91, "highest_NQR_line_MHz": 0.782}, "Te": {"Vzz_1e21_V_per_m2": 2.3, "asymmetry": 0.71}}}, "ground_state": {"method": "r²SCAN+rVV10", "program": "dft", "energy_above_hull_meV_per_atom": 0, "magnetic_order": "none"}, "notes_on_the_results": {"notes": ["By Löwdin's projections, Al's p orbital along the axis of Vzz holds 0.76 electrons, and the two across it 0.91 each on average. These counts move charge from anions to cations, so they compare only between sites with like neighbours, and to about 0.03 electron. In our tests an imbalance of under 0.2 electron followed the gradient poorly.", "At Y1, Y2 and Te, a coarser mesh of k-points may change the gradient by up to a quarter, or by 0.04 × 10²¹ V/m² where it is small.", "Where the asymmetry is near 1, Vzz's sign and axis say little."]}, "run_times": {"this_property": ["r²SCAN+rVV10 single point with electric field gradients, 2 runs (8 atoms): 13 s (880 k-points) and 20 s (1,980 k-points) on 16 vCPUs (AMD EPYC).", "r²SCAN+rVV10 single point (8 atoms, 480 k-points): 20 s on 16 vCPUs (AMD EPYC).", "Together these used 14 vCPU-minutes."]}}